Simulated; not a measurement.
{"property": "adsorption energy", "adsorbate": "SF4", "adsorbate_name": "sulfur tetrafluoride", "adsorbate_formula": "F4S", "surface": "bare NiSi(010), in the setting Pnma, whose b is the shortest axis", "series": ["Adsorption of fluorinating gases on bare NiSi(010), in the setting Pnma, whose b is the shortest axis, changing the gas", "Adsorption of compounds of S on bare NiSi(010), in the setting Pnma, whose b is the shortest axis, changing the ligands", "Adsorption of the compounds MF4 on bare NiSi(010), in the setting Pnma, whose b is the shortest axis, changing the central atom M", "Adsorption of SF4 on bare silicides and aluminides, changing the compound"], "definition": "The energy of the slab with one adsorbate, less those of the relaxed clean slab and the free adsorbate, so that a negative one means binding. It has no zero-point, thermal or spin–orbit term.", "method": "Plane-wave PAW DFT, with a dipole correction and Gaussian smearing of 0.2 eV, extrapolated to none. r²SCAN+rVV10 relaxed the slabs at a cutoff of 570 eV with a shifted 2×2 mesh, and their energies are single points with a shifted 3×3 mesh. rev-vdW-DF2 and vdW-DF2 each relaxed the lowest structure and its references again, with no search of its own (so a looser form may be lower in it) and with the slab scaled to its own lattice, at 510 eV (570 for vdW-DF2). The free adsorbate is in a box, at Γ with 0.01 eV of smearing. The DFT code's cutoffs are the middle of a smooth edge, and its single points have its search for lower electronic states. The slab's runs have no spin.", "slab": "The slab was cut from the bulk crystal, with 5 atomic layers. The lowest 2 are held at the bulk's places. Its cell has 40 Ni and 40 Si, and one adsorbate on one side, which is 0.89 per nm².", "search": "The learned potential PET-MAD with D3 and another learned potential proposed poses from 208 starts and 48 further moves. DFT took a few steps in 12 trials, and went on to relax 4. The search was for the whole molecule, and didn't look for its reactions, whose products may lie much lower. Starts were put in contact, so a barrier may lie between the gas and a structure here.", "known_errors": "This sort of face wasn't checked against measurements. On others r²SCAN+rVV10 mostly bound small adsorbates too strongly, with mean errors of 23% for atoms, radicals and CO on bare metals, 31% for other molecules there and 41% on bare conducting compounds. Against the RPA on its own structures, on Cu, Ru, Mo and TiN, r²SCAN+rVV10 bound molecules more strongly by 0.42 eV on average (44%, in 38 cases), and atoms and radicals by 0.45 eV (12%, in 17). rev-vdW-DF2 did so by 21% and 13%. In 70 random cases, two searches that were at least as thorough as this one differed by over 0.05 eV in five (by up to 1.2 eV, or about 50%), and in a sixth only one of them found a minimum with the molecule whole. So a lower structure is missed in a few per cent or more. In 25 cases, 1.3 to 2 times the area moved the energy by 0.02 eV on average (1%), and 0.19 at most. On ten metallic faces two more held layers moved CO's and O's energies by 0.06 eV on average (2%), and by 0.13 at most.", "notes": ["This five-layer slab takes a (1×2) distortion of up to 0.5 Å, which is calculated and not a measured one, and an adsorbate can change it.", "The energies here count from a higher, metastable form."], "adsorption_energy_eV": {"r²SCAN+rVV10": -1.37, "rev-vdW-DF2": -1.1, "vdW-DF2": -0.81}, "agreement": "The 3 functionals agree on the sign. They span 0.56 eV, or 41% of r²SCAN+rVV10's value.", "lower_product_from_another_start": {"about": "So in r²SCAN+rVV10 the whole adsorbate is at best metastable. The barrier to this wasn't calculated and may be high, and other products may lie lower.", "binding": "It is split into F2S (bonded to the surface's Ni) and 2 × F (bonded to the surface's Si). Within the adsorbate 2 S–F bonds opened.", "energy_from_the_same_zero_eV": {"r²SCAN+rVV10": -5.68, "rev-vdW-DF2": null, "vdW-DF2": -4.96}, "why_null": {"rev-vdW-DF2": "In that functional the slab distorted far from the adsorbate, so its energy isn't that of binding alone."}}, "log10_of_the_desorption_rate_per_s": {"about": "Only an estimate, which takes the binding energy for the barrier. Its prefactor of 1e16 per second is assumed, and could be off by two or three powers of ten. Each 0.1 eV of error in the energy is about another, and r²SCAN+rVV10 mostly binds too strongly, so the true rate is probably higher, and may lie outside the range. A reaction may come first.", "150 °C": {"r²SCAN+rVV10": 0, "range_over_the_functionals": [0, 6]}, "300 °C": {"r²SCAN+rVV10": 4, "range_over_the_functionals": [4, 9]}}, "in_r²SCAN+rVV10": {"geometry": {"about": "A bond here is a distance within 0.4 Å of the sum of two covalent radii, or 0.3 Å with H.", "binding": "1 of its F is bonded to 1 Ni of the surface; its S is bonded to 2 Si of the surface.", "bonds_to_the_surface": {"adsorbate F (which had bonds to 1 S) to surface Ni": {"ang": [2.06], "bond_index_ICOBI": [0.12]}, "adsorbate S (which had bonds to 4 F) to surface Si": {"ang": [2.43, 2.48], "bond_index_ICOBI": [0.5, 0.49]}}, "height_of_its_lowest_F_over_the_outermost_Ni_and_Si_ang": 1.71, "its_most_changed_bonds_free_and_adsorbed_ang": {"S–F": [[1.662, 1.869], [1.562, 1.636], [1.562, 1.629], [1.663, 1.653]]}, "largest_move_in_the_slab_but_for_H_ang": {"Si": 0.21}, "shortest_distance_to_its_periodic_images_ang": 8.25}, "parts_of_the_energy_eV": {"straining_the_slab": 0.2, "straining_the_adsorbate": 0.72, "joining_the_two_in_those_shapes": -2.29}, "rVV10's_term_within_the_whole_eV": -0.34, "bader_charges_e": {"net_on_the_adsorbate's_atoms": -0.96, "at_its_closest_bonds_before_and_after": {"adsorbate F (which had bonds to 1 S)": [-0.66, -0.64], "surface Ni": [-0.53, -0.26], "adsorbate S (which had bonds to 4 F)": [2.69, 1.68], "surface Si": [0.27, 0.56]}}, "dipole_of_the_free_adsorbate_debye": 0.59, "work_function_clean_and_covered_eV": [4.81, 5.44], "d_band_centre_of_the_clean_site_from_the_fermi_level_eV": {"Ni": -1.97}, "vibrations": {"about": "Harmonic and unscaled. The slab is fixed but for atoms bonded to the adsorbate (unless 6.5 or more times as heavy as their partner), so some modes are partly the slab's. The zero-point change is with all of it fixed. The adsorbed list has only modes with over 12% of their kinetic energy on the adsorbate, so it may lack the S–Si stretching against the surface, in which mostly the slab's lighter atom moves. Modes against the surface are rough, and those under 100 cm⁻¹ aren't listed.", "free_per_cm": [860, 828, 718, 537, 518, 509, 451, 339, 217], "adsorbed_per_cm": [698, 611, 588, 520, 452, 411, 376, 355, 335, 315, 304, 287, 283, 274, 233, 208, 183, 173, 148, 127, 104], "change_of_zero_point_energy_on_adsorption_eV": 0.0}, "other_relaxed_structures": [{"binding": "Its S is bonded to 1 Ni and 1 Si of the surface; 2 of its F are each bonded to 1 Ni of the surface.", "closest_bonds": ["adsorbate S (which had bonds to 4 F) to surface Ni, 2.29 Å", "adsorbate S (which had bonds to 4 F) to surface Si, 2.33 Å"], "energy_from_the_same_zero_eV": -0.82}], "structure": {"about": "In Å, from the slab's nearest atom, with z along the outward normal.", "cell_ang": [[10.179, 0.0, 0.0], [0.0, 11.095, 0.0], [0.0, 0.0, 28.0]], "adsorbate": ["S 0.58 -2.66 1.70", "F 1.36 -1.85 2.89", "F -0.43 -3.19 2.87", "F 1.59 -3.95 1.96", "F -0.54 -1.17 1.60"], "nearest_atoms_of_the_slab": ["Ni 0.00 0.00 0.00", "Si 1.72 -1.48 -0.08", "Si -0.72 -3.91 0.00", "Ni 2.56 -5.40 -0.11", "Si -3.33 -1.39 -0.10", "Ni -2.48 0.75 -0.20", "Si -1.42 -0.78 -1.59", "Ni 0.18 -2.40 -1.63", "Si 4.31 -4.03 -0.13", "Ni 0.05 -6.16 -0.20", "Si 1.04 -4.61 -1.59", "Ni 2.71 -3.03 -1.54", "Si -0.70 2.25 -0.10"]}}, "as_the_other_functionals_relaxed_it": {"rev-vdW-DF2": {"lattice_longer_by_percent": 0.9, "bond_from_its_F_to_Ni_ang": 2.05, "clean_slab's_largest_move_from_r²SCAN+rVV10's_scaled_one_ang": 0.5}, "vdW-DF2": {"lattice_longer_by_percent": 4.0, "binding": "1 of its F is bonded to 1 Ni of the surface.", "bond_from_its_F_to_Ni_ang": 2.05, "clean_slab's_largest_move_from_r²SCAN+rVV10's_scaled_one_ang": 0.5}}, "orbital_levels_from_the_vacuum_eV": {"about": "An empty level within 1.2 eV of the vacuum is left out.", "r²SCAN+rVV10": {"free_adsorbate": {"highest_filled": -8.72, "lowest_empty": -3.04}}}, "runs_below": "They are those on the slab with its adsorbate, and any that ran out of memory. The references' had like inputs, and are left out with their warnings. The first steps were stopped after six on purpose, which the DFT code can call a failure.", "run_times": ["relaxations with a learned potential, and not DFT (85 atoms): 27 s on one shared H100.", "search for poses with the learned potential PET-MAD-S 1.6.0 and D3 (85 atoms): 1,045 s on 16 vCPUs (AMD EPYC).", "r²SCAN+rVV10 first steps from several poses in the DFT code, 4 runs (85 atoms): 308 to 1,989 s each on 8 vCPUs (AMD EPYC, Intel Xeon).", "r²SCAN+rVV10 relaxation, 2 runs (85 atoms): 308 to 369 s each on 8 vCPUs (Intel Xeon).", "r²SCAN+rVV10 forces at displaced structures, for vibrations, in the DFT code (85 atoms): 7,147 s on 8 vCPUs (Intel Xeon).", "run in the DFT code that needed more memory: 594 s on 8 vCPUs (Intel Xeon).", "r²SCAN+rVV10 single point (85 atoms): 321 s on 16 vCPUs (AMD EPYC).", "r²SCAN+rVV10 single point, 2 runs (85 atoms): 275 to 930 s each on 8 vCPUs (AMD EPYC, Intel Xeon).", "rev-vdW-DF2 relaxation, 2 runs (85 atoms): 115 to 283 s each on 8 vCPUs (AMD EPYC, Intel Xeon).", "rev-vdW-DF2 single point, 2 runs (85 atoms): 129 to 222 s each on 8 vCPUs (AMD EPYC, Intel Xeon).", "vdW-DF2 relaxation, 2 runs (85 atoms): 262 to 278 s each on 8 vCPUs (AMD EPYC, Intel Xeon).", "vdW-DF2 single point, 2 runs (85 atoms): 227 to 240 s each on 8 vCPUs (Intel Xeon)."]}